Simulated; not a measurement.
{"formula": "Pd2ZnSi", "space_group": "Cmcm", "property": "relaxed structure and formation energy", "method": {"name": "r²SCAN", "program": "dft", "known_error": "On alloys and other crystals with few anions or none in our tests, it missed measured formation enthalpies by 0.05 eV per atom and volumes by 1.5% on average. Its competing phases and elements may have used any of our builds. Put on one zero, their energies agreed within 0.13 meV per atom in nine of ten, but about one magnetic run in fifty ended in another state."}, "notes": ["A learned potential took the relaxation's first steps, and DFT finished it. No distortion of lower symmetry was looked for, except any that an order of spins or orbitals brings, so the crystal may be unstable against one.", "The hull is built from a list of measured and predicted phases of these elements, in the same method. Most of those were relaxed by a learned potential and then loosely by DFT, which in a few left the potential's cell as it was.", "In our tests the cohesive energies of 22 transition metals missed by 0.4 eV per atom on average, and a compound carries its elements' errors in proportion.", "The states at the Fermi level are averaged over about 0.1 eV.", "The formation energy is relative to fcc Pd (ferromagnetic in r²SCAN, unlike the real metal; the moments lower that metal by about 10 meV per Pd atom), hcp Zn and diamond Si.", "Our list of phases has no other structure of this formula, so none was compared."], "structure": {"cell": {"a": 3.016, "b": 10.548, "c": 7.156}, "sites": [["Pd", "8f", 0, 0.1335, 0.0405], ["Zn", "4c", 0, 0.4738, 0.25], ["Si", "4c", 0, 0.7498, 0.25]], "relaxed_in": "r²SCAN", "before_relaxation": {"source": "a calculated one from the Alexandria database", "space_group": "Cmcm", "cell": {"a": 3.037, "b": 10.728, "c": 7.185}, "sites": [["Pd", "8f", 0, 0.1332, 0.0395], ["Zn", "4c", 0, 0.4729, 0.25], ["Si", "4c", 0, 0.7486, 0.25]]}}, "values": {"formation_energy_eV_per_atom": -0.515, "energy_above_hull_meV_per_atom": 39, "cohesive_energy_eV_per_atom": 4.1, "band_gap_eV": 0.0, "states_at_fermi_level_per_eV_per_atom": 0.23, "unenhanced_sommerfeld_coefficient_mJ_per_K2_per_mol_of_atoms": 0.53, "density_g_per_cm3": 8.94, "volume_Å3_per_atom": 14.23, "magnetic_order": "none", "dimensions_of_bonding": 3, "is_polar": false, "nearest_neighbours_Å": {"Pd–Si": 2.42, "Pd–Zn": 2.71}, "neighbours": {"Pd": "3 Si (1 at 2.42 and 2 at 2.45 Å), 4 Zn (2 at 2.71 and 2 at 2.81 Å) and 6 Pd at 2.88 to 3.02 Å", "Zn": "8 Pd (4 at 2.71 and 4 at 2.81 Å), 3 Si (2 at 2.80 and 1 at 2.91 Å) and 2 Zn at 3.02 Å", "Si": "6 Pd (2 at 2.42 and 4 at 2.45 Å) and 3 Zn (2 at 2.80 and 1 at 2.91 Å)"}, "shortest_distances_of_other_pairs_Å": {"Si–Si": 3.02}, "lowest_mixture_of_other_formulas": [{"formula": "PdZn", "space_group": "P4/mmm", "share_of_atoms": 0.5, "formation_energy_eV_per_atom": -0.596, "structure_is_from": "the Materials Project"}, {"formula": "Pd2Si", "space_group": "P-62m", "share_of_atoms": 0.375, "formation_energy_eV_per_atom": -0.683, "structure_is_from": "the Materials Project"}, {"formula": "Si", "share_of_atoms": 0.125}], "energy_above_that_mixture_meV_per_atom": 39}, "notes_on_the_results": {"notes": ["The relaxed crystal is itself among the listed phases, one from Alexandria.", "No lower state came from starting with parallel spins.", "Its electrons could fill whole bands, but these overlap the next by at least 1.33 eV."]}, "run_times": {"relaxation_and_ground_state": ["The learned potential PET-MAD, first guess at the structure, which DFT may not use (8 atoms): 11 s on 4 vCPUs (AMD EPYC).", "r²SCAN single point, 5 runs (8 atoms): from 9 s (288 k-points, light settings) to 19 s (864 k-points) on 4 vCPUs (AMD EPYC), summing to 63 s.", "r²SCAN relaxation, 2 runs (8 atoms): 9 s (400 k-points, 6 steps) and 12 s (864 k-points, 4 steps) on 16 vCPUs (AMD EPYC).", "r²SCAN single point with band energies (8 atoms, 432 k-points, bands at 355 k-points): 9 s on 16 vCPUs (AMD EPYC).", "Together these used 13 vCPU-minutes."]}}